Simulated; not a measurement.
{"formula": "Sc5Co4Cu", "space_group": "P4/mmm", "property": "magnetic ground state among collinear orders", "method": {"name": "r²SCAN", "program": "dft", "known_error": "On metals of V to Ni other than oxides and halides in our tests, it told rightly whether a magnet has a net moment or is an antiferromagnet in 82 of 96, made strong magnets' net moments 14% too large on average, and gave moments to 13 of 22 that have no magnetic order. Its competing phases and elements may have used any of our builds. Put on one zero, their energies agreed within 0.13 meV per atom in nine of ten, but about one magnetic run in fifty ended in another state."}, "notes": ["The moments are spins alone, and a site's is that within a sphere whose radius is about 0.4 of its atom's shortest bond.", "A label such as Sc1 counts that element's sites, in the structure's order.", "The polarisation is averaged over about 0.1 eV.", "Moments that are too large can reverse the polarisation's sign, as they do in iron.", "r²SCAN puts the magnetic metals Cr, Fe and Co too low in energy beside many of their compounds, so one that has been made can seem unstable, most of all where that element is among its competing phases.", "In our tests r²SCAN made most magnetic metals' net moments too large, a few by over half. A weak moment can be several times too large, and even a large one may not be real."], "caution": "Some of these results are doubtful; see the notes after them.", "values": {"magnetic_order": "ferromagnetic", "kind_of_order_is_decided_in_this_method": false, "net_moment_μB_per_formula_unit": 1.46, "magnetisation_T": 0.11, "site_moments_μB": {"Sc1": -0.39, "Sc2": -0.36, "Sc3": -0.2, "Co1": 1.16, "Co2": 1.25}, "spin_polarisation_at_fermi_level_percent": 21, "list_of_orders": [{"order": "parallel spins", "energy_meV_per_magnetic_atom": 0}, {"order": "spins opposed in none of the Co1–Co1 pairs at 3.14 Å, none at 3.16 Å, none of the Co1–Co2 pairs at 3.16 Å and all of the Co2–Co2 pairs at 6.36 Å", "energy_meV_per_magnetic_atom": 7.6}, {"order": "spins opposed in all of the Co1–Co1 pairs at 3.14 Å, none at 3.16 Å, none of the Co1–Co2 pairs at 3.16 Å and none of the Co2–Co2 pairs at 6.36 Å", "energy_meV_per_magnetic_atom": 10.9}]}, "structure": {"cell": {"a": 3.167, "c": 15.788}, "sites": [["Sc", "1a", 0, 0, 0], ["Sc", "2g", 0, 0, 0.1968], ["Sc", "2g", 0, 0, 0.3929], ["Co", "2h", 0.5, 0.5, 0.0994], ["Co", "2h", 0.5, 0.5, 0.2995], ["Cu", "1d", 0.5, 0.5, 0.5]], "relaxed_in": "r²SCAN", "starting_structure": "a calculated one from the Open Quantum Materials Database"}, "ground_state": {"method": "r²SCAN", "program": "dft", "energy_above_hull_meV_per_atom": 2}, "notes_on_the_results": {"notes": ["By their coarse meshes of k-points, the list's energies can be several meV off.", "The magnetic order is undecided, since the lowest states are too close to rank with confidence. One of them has opposed spins and no net moment, and the values are for another. The opposed moments on Sc are too small to count in the order's name, and over 0.5 μB they would make it ferrimagnetic.", "This is the lowest state found from 27 collinear starts. The list's distances and energies, per Co, are from rougher runs with fewer k-points, on the structure relaxed from parallel spins. With the two compared states relaxed and with the full k-points, the best other state lies 3.1 meV per Co higher. The list leaves out further states, from +22 up."]}}